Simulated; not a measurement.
{"formula": "La2Rh7", "space_group": "R-3m", "property": "vacancy", "of": {"defect": "La vacancy", "site": ["La", "6c", 0, 0, 0.3534], "charge": 0}, "method": {"name": "r²SCAN supercell, relaxed in a fixed cell", "program": "dft", "known_error": "In 25 pure metals the vacancy's energy was 0.3 eV from the measured one on average and up to 1.1 eV off; no alloy or metallic compound was checked, and of magnetic compounds only two oxides, whose O vacancies were 0.3 and 0.9 eV too high."}, "notes": ["It is in a supercell of 72 atoms that repeats every 10.6 Å.", "In the compound the chemical potential of La is at most its element's, and wherever it is lower, the vacancy costs less by as much.", "An element's sites are numbered in the order in which the structure lists them."], "structure": {"cell": {"a": 5.301, "c": 39.525}, "sites": [["La", "6c", 0, 0, 0.3534], ["La", "6c", 0, 0, 0.4497], ["Rh", "3a", 0, 0, 0], ["Rh", "6c", 0, 0, 0.1116], ["Rh", "6c", 0, 0, 0.2219], ["Rh", "9d", 0.5, 0, 0.5], ["Rh", "18h", 0.1668, 0.8332, 0.7243]], "relaxed_in": "r²SCAN", "starting_structure": "a calculated one from the Materials Project"}, "values": {"formation_energy_with_its_atom_put_in_its_element_eV": 4.43, "the_same_with_no_atom_moved_eV": 4.9, "element_as": "double hcp La (space group P6_3/mmc)", "change_of_net_moment_muB": 0.0}, "ground_state": {"method": "r²SCAN", "program": "dft", "energy_above_hull_meV_per_atom": 10, "magnetic_order": "none"}, "notes_on_the_results": {"notes": ["Of the sites that DFT relaxed, the cheapest is La1.", "Relaxing moves the nearest atoms: 12 Rh by 0.01 Å outwards on average; 3 La by 0.36 Å inwards.", "The vacancy is set against the supercell relaxed without it, which lies 0.17 eV under the undistorted crystal. A learned potential (PET-OMat) gave DFT its first guess. It finds the crystal itself ready to distort, as DFT does, so it didn't look for other minima, and one may be lower. From the undistorted crystal, DFT reached the same energy. A further site was relaxed only with that potential, which puts La2 higher, though it can misrank them."]}, "run_times": {"this_property": ["The learned potential PET-OMat, relaxations of a supercell with a vacancy (71 atoms, 2 defect positions): 79 s on 16 vCPUs (AMD EPYC).", "r²SCAN relaxation in a fixed cell, 3 runs (16 k-points): from 36 s (71 atoms, 4 steps) to 3.0 min (72 atoms, 10 steps) on 16 vCPUs (Intel Xeon), summing to 4.4 min.", "r²SCAN single point, 8 runs: from 34 s (71 atoms, 16 k-points) to 19 min (72 atoms, 196 k-points) on 16 vCPUs (Intel Xeon), summing to 30 min.", "r²SCAN single point (18 atoms, 64 k-points): 20 s on 4 vCPUs (Intel Xeon).", "Together these used 9.6 vCPU-hours.", "Its runs, timed or not, include those on the perfect crystal, but not any shared ones behind its element's energy."]}}